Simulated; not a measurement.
{"formula": "Ca2Pd4ZnSb3", "space_group": "P-4m2", "property": "Bader charges", "method": {"name": "r²SCAN, with Bader's analysis of the density", "program": "our DFT code", "known_error": "In our tests on over 100 crystals, our DFT code's and VASP's mean charges of an element differed by 0.01 e in the median, and by about 0.3 e at most, in perchlorates, where our DFT code's match a calculation with all the electrons."}, "notes": ["Sites are numbered by element in the order of the structure's list, and are given only where an element's atoms differ by 0.05 e or more.", "A Bader charge is not an oxidation state: in a salt it's usually smaller, and in an alloy it also counts how the atoms share the space.", "Our own script averages the atoms' charges, and gives any maximum of the density on a bond between two like atoms of a non-metal or metalloid to those atoms.", "Electrons between the atoms, as in an electride, count as an atom's unless the density has a maximum there.", "The values leave out spin–orbit coupling."], "values": {"mean_charges_e": {"Ca": 1.46, "Pd": -0.73, "Zn": 0.3, "Sb": -0.1}, "charges_of_unlike_sites_e": {"Pd1": -0.56, "Pd2": -0.56, "Pd3": -0.91, "Sb1": -0.04, "Sb2": -0.13}, "mean_basin_volumes_Å3": {"Ca": 14.9, "Pd": 22.6, "Zn": 16.2, "Sb": 25.9}}, "structure": {"cell": {"a": 4.458, "c": 10.775}, "sites": [["Ca", "2g", 0, 0.5, 0.2458], ["Pd", "1a", 0, 0, 0], ["Pd", "1b", 0.5, 0.5, 0], ["Pd", "2g", 0, 0.5, 0.6247], ["Zn", "1c", 0.5, 0.5, 0.5], ["Sb", "1d", 0, 0, 0.5], ["Sb", "2g", 0, 0.5, 0.8642]], "relaxed_in": "r²SCAN", "starting_structure": "a calculated one from the Alexandria database"}, "ground_state": {"method": "r²SCAN", "program": "our DFT code", "energy_above_hull_meV_per_atom": 50, "magnetic_order": "none"}, "run_times": {"this_property": ["Our DFT code, r²SCAN single point with Bader charges (10 atoms, 384 k-points): 41 s on 4 vCPUs (AMD EPYC)."]}}